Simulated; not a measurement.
{"formula": "BaAgSeI", "space_group": "R-3m", "property": "spin–orbit splittings at the band edges", "method": {"name": "r²SCAN with spin–orbit coupling", "program": "dft", "known_error": "In our tests on 11 semiconductors with no atom heavier than tellurium, r²SCAN's split-off energies were typically 5% under the measured ones (in Carrier and Wei, arXiv:cond-mat/0403409), while its gaps are usually too narrow, and its spin splittings have had only one test against measurement (Sakano et al., arXiv:1205.3005)."}, "notes": ["The bands, and so the gap, were made self-consistent with spin–orbit coupling, with no atom moved.", "The crystal has an inversion, which with time reversal keeps every level twofold, so no band's spins are split.", "The remaining notes are on the crystal's structure and ground state.", "r²SCAN+rVV10 puts Cu's and Ag's filled d levels too high, so such a compound's gap is typically 0.6 to 1.1 eV too narrow, and can close."], "values": {"r²SCAN_gap_without_the_coupling_eV": 1.89, "r²SCAN_gap_with_the_coupling_eV": 1.81, "valence_top_at": "Γ", "conduction_bottom_at": "Γ", "valence_spin_splitting_meV": 0, "valence_spin_splitting_coefficient_α_eV_Å": 0, "conduction_spin_splitting_meV": 0, "conduction_spin_splitting_coefficient_α_eV_Å": 0}, "structure": {"cell": {"a": 4.643, "c": 44.201}, "sites": [["Ag", "6c", 0, 0, 0.1882], ["Ba", "6c", 0, 0, 0.418], ["Se", "6c", 0, 0, 0.1266], ["I", "6c", 0, 0, 0.2954]], "relaxed_in": "r²SCAN+rVV10", "starting_structure": "a calculated one from the Alexandria database"}, "ground_state": {"method": "r²SCAN+rVV10", "program": "dft", "energy_above_hull_meV_per_atom": 81, "magnetic_order": "none"}, "notes_on_the_results": {"notes": ["Without the coupling, the valence edge at Γ has three levels within 49 meV. With it, the second pair of levels there lies 26 meV lower than the first, and the third 283 meV lower. The closest fit to one threefold level has a split-off energy of 268 meV. That doesn't count as a value, since without the coupling another level lies 399 meV lower, and the coupling here may be strong enough to mingle the two.", "Without the coupling, the conduction edge isn't a threefold level that lies clear of the other bands, so it gets no split-off energy."]}, "run_times": {"this_property": ["r²SCAN single point, 2 runs (8 atoms): 9 s (49 k-points) and 14 s (128 k-points) on 4 vCPUs (Intel Xeon).", "r²SCAN single point with band energies, 2 runs (8 atoms, 49 k-points): 12 s (bands at 7 k-points) and 25 s (bands at 35 k-points) on 4 vCPUs (Intel Xeon).", "r²SCAN+SOC single point with band energies (8 atoms, 49 k-points, with a search for the band edges over many further k-points): 10 s on 16 vCPUs (Intel Xeon).", "Together these used 6.7 vCPU-minutes."]}}